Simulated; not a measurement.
{"formula": "Mg4NiIn", "space_group": "Immm", "property": "Bader charges", "method": {"name": "r²SCAN, with Bader's analysis of the density", "program": "our DFT code", "known_error": "In our tests on over 100 crystals, our DFT code's and VASP's mean charges of an element differed by 0.01 e in the median, and by about 0.3 e at most, in perchlorates, where our DFT code's match a calculation with all the electrons."}, "notes": ["A Bader charge is not an oxidation state: in a salt it's usually smaller, and in an alloy it also counts how the atoms share the space.", "Our own script averages the atoms' charges, and gives any maximum of the density on a bond between two like atoms of a non-metal or metalloid to those atoms.", "Electrons between the atoms, as in an electride, count as an atom's unless the density has a maximum there."], "structure": {"cell": {"a": 5.093, "b": 7.013, "c": 13.54}, "sites": [["Mg", "4g", 0, 0.2921, 0], ["Mg", "4i", 0, 0, 0.1686], ["Mg", "8l", 0, 0.252, 0.3742], ["Ni", "4e", 0.278, 0, 0], ["In", "4j", 0.5, 0, 0.3107]], "relaxed_in": "r²SCAN", "starting_structure": "a calculated one from the Alexandria database"}, "values": {"mean_charges_e": {"Mg": 1.42, "Ni": -2.9, "In": -2.78}, "mean_basin_volumes_Å3": {"Mg": 8.2, "Ni": 34.8, "In": 53.2}}, "ground_state": {"method": "r²SCAN", "program": "our DFT code", "energy_above_hull_meV_per_atom": 0, "magnetic_order": "none"}, "run_times": {"this_property": ["Our DFT code, r²SCAN single point with Bader charges (12 atoms, 432 k-points): 15 s on 16 vCPUs (AMD EPYC)."]}}